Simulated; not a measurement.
{"formula": "Ni5RhZn6", "space_group": "Cmmm", "property": "Bader charges", "method": {"name": "r²SCAN, with Bader's analysis of the density", "program": "our DFT code", "known_error": "In our tests on over 100 crystals, our DFT code's and VASP's mean charges of an element differed by 0.01 e in the median, and by about 0.3 e at most, in perchlorates, where our DFT code's match a calculation with all the electrons."}, "notes": ["Sites are numbered by element in the order of the structure's list, and are given only where an element's atoms differ by 0.05 e or more.", "A Bader charge is not an oxidation state: in a salt it's usually smaller, and in an alloy it also counts how the atoms share the space.", "Our own script averages the atoms' charges, and gives any maximum of the density on a bond between two like atoms of a non-metal or metalloid to those atoms.", "Electrons between the atoms, as in an electride, count as an atom's unless the density has a maximum there."], "structure": {"cell": {"a": 4.023, "b": 12.074, "c": 5.868}, "sites": [["Ni", "2a", 0, 0, 0], ["Ni", "4i", 0, 0.3331, 0], ["Ni", "4j", 0, 0.3325, 0.5], ["Rh", "2d", 0, 0, 0.5], ["Zn", "4l", 0, 0.5, 0.2413], ["Zn", "8n", 0, 0.1696, 0.2463]], "relaxed_in": "r²SCAN", "starting_structure": "a calculated one from the Alexandria database"}, "values": {"mean_charges_e": {"Ni": -0.21, "Rh": -0.63, "Zn": 0.28}, "charges_of_unlike_sites_e": {"Ni1": -0.2, "Ni2": -0.24, "Ni3": -0.18}, "mean_basin_volumes_Å3": {"Ni": 12.1, "Rh": 16.1, "Zn": 11.0}}, "ground_state": {"method": "r²SCAN", "program": "our DFT code", "energy_above_hull_meV_per_atom": 5, "magnetic_order": "none"}, "run_times": {"this_property": ["Our DFT code, r²SCAN single point with Bader charges (12 atoms, 576 k-points): 65 s on 4 vCPUs (AMD EPYC)."]}}